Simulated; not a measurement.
{"formula": "Mn3Rh4Sn", "space_group": "I4/mmm", "property": "Bader charges", "method": {"name": "r²SCAN, with Bader's analysis of the density", "program": "our DFT code", "known_error": "In our tests on over 100 crystals, our DFT code's and VASP's mean charges of an element differed by 0.01 e in the median, and by about 0.3 e at most, in perchlorates, where our DFT code's match a calculation with all the electrons."}, "notes": ["A Bader charge is not an oxidation state: in a salt it's usually smaller, and in an alloy it also counts how the atoms share the space.", "Our own script averages the atoms' charges, and gives any maximum of the density on a bond between two like atoms of a non-metal or metalloid to those atoms.", "Electrons between the atoms, as in an electride, count as an atom's unless the density has a maximum there.", "The values leave out spin–orbit coupling.", "The remaining notes are on the crystal's structure and ground state.", "r²SCAN can give a metal moments that are too large, or that the real one lacks, and can choose the wrong order.", "r²SCAN's large moments on Mn made several metals' volumes over 5% too large in our tests."], "structure": {"cell": {"a": 4.357, "c": 12.341}, "sites": [["Mn", "2a", 0, 0, 0], ["Mn", "4e", 0, 0, 0.2482], ["Rh", "8g", 0, 0.5, 0.1275], ["Sn", "2b", 0, 0, 0.5]], "relaxed_in": "r²SCAN", "starting_structure": "a calculated one from the Alexandria database"}, "values": {"mean_charges_e": {"Mn": 0.84, "Rh": -0.8, "Sn": 0.68}, "mean_basin_volumes_Å3": {"Mn": 10.6, "Rh": 17.6, "Sn": 14.9}}, "ground_state": {"method": "r²SCAN", "program": "our DFT code", "energy_above_hull_meV_per_atom": 0, "magnetic_order": "ferromagnetic"}, "run_times": {"this_property": ["Our DFT code, r²SCAN single point with Bader charges (8 atoms, 800 k-points, spin-polarised): 76 s on 4 vCPUs (AMD EPYC)."]}}